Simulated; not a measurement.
{"formula": "Ni8Te", "space_group": "I4/mmm", "property": "magnetic moments under pressure", "method": {"name": "r²SCAN, from cells of slightly less and more volume with the shape and atoms relaxed, at 0 K", "program": "dft", "known_error": "In our tests of r²SCAN on three strongly magnetic metals, the net moment's fall with pressure was within 12% of the measured one in two of them, but three times too small in YFe₂, and in 29 crystals whose d ln m/d ln V was 1 or more, another meta-GGA found no magnetic order in half, and typically differed by a factor of two in the rest."}, "notes": ["The values leave out spin–orbit coupling.", "The remaining notes are on the crystal's structure and ground state.", "r²SCAN can give a metal moments that are too large, or that the real one lacks, and can choose the wrong order."], "values": {"log_moment_slope_with_log_volume": 2.42, "hydrostatic_bulk_modulus_GPa": 187}, "structure": {"cell": {"a": 7.572, "c": 3.609}, "sites": [["Ni", "8h", 0.3276, 0.3276, 0], ["Ni", "8i", 0.3406, 0, 0], ["Te", "2a", 0, 0, 0]], "relaxed_in": "r²SCAN", "starting_structure": "a calculated one from the Alexandria database"}, "ground_state": {"method": "r²SCAN", "program": "dft", "energy_above_hull_meV_per_atom": 119, "magnetic_order": "ferromagnetic"}, "notes_on_the_results": {"notes": ["With 2% less and more volume (steps of 0.02 in ln V), and the shape and atoms relaxed, in the same magnetic order, the pressure changes by +3.92 and −3.54 GPa, which is a bulk modulus of 187 GPa. Each 1% of volume changes a by 0.35% and c by 0.30%.", "The integral of the spin density's size, which is 0.55 μB per atom, changes by −4.93% when squeezed and by +4.77% when stretched, so d ln m/d ln V is 2.42. The net moment changes by −0.186 and +0.182 μB per formula unit."]}, "run_times": {"this_property": ["r²SCAN relaxation in a fixed cell, 5 runs (9 atoms, 1,029 k-points, spin-polarised): from 8 s (1 step) to 44 s (3 steps) on 16 vCPUs, summing to 1.7 min."]}}